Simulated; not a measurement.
{"conductor": "Ru (hcp)", "boundary": "Σ7 (21-30)[0001] symmetric tilt boundary", "disorientation_deg": 21.8, "guest": "Al", "series": ["The resistance that guests add to the Σ7 (21-30)[0001] symmetric tilt boundary of Ru (hcp)", "The resistance that Al adds to conductors' grain boundaries"], "method": "Landauer transmission at zero bias between two semi-infinite perfect crystals, from plane-wave PAW DFT in our DFT code, in r²SCAN, PBEsol and LAK (the meta-GGA of Lebeda, Aschebrock and Kümmel), all on one structure. The junction's potential comes from a slab of 109 atoms, with about 15 Å or more of each crystal, k-points that span 38 Å or more, a Gaussian smearing of 0.1 eV and no search for lower electronic states. Each crystal's potential comes from a bulk run of its own. The plane waves fade out smoothly around 450 eV in r²SCAN, 360 eV in PBEsol and 570 eV in LAK. The conductance per area, G, is averaged over the electrons' energies at 300 K, with the atoms at rest, and is summed over 815 inequivalent k-points in r²SCAN, which the program refined. With G₁ and G₂ the perfect crystals' ballistic conductances, the specific resistance is 1/G − (1/G₁ + 1/G₂)/2, a formula that takes the arriving electrons' directions to be randomised. 1 fΩ m² is 10⁻¹⁵ Ω m². Those sizes and methods are of the cell with 3.28 guests per nm². The clean boundary has the same cutoffs, in its own repeat.", "structure_found_by": "The clean boundary is flat, ordered and at 0 K. 1,330 trials on interatomic potentials, ranked by the learned potential PET-MAD, proposed its forms. r²SCAN relaxed the best in a periodic bicrystal, whose boundaries are about 12 Å apart, and this is the lowest that ended soundly, or the simplest that ties with it. It was then set between two perfect crystals at r²SCAN's lattice, which were held at the offset of that bicrystal's grains, and r²SCAN relaxed the 18 Å between them again, in a slab with about 7 Å or more of each. At 1.64 guests per nm², a learned potential proposed the guest's sites, r²SCAN relaxed 6 of them, and the lowest sound one was taken. Each denser cell starts from that site in a smaller repeat, with no new search, so it needn't be the lowest form at its coverage, and whether it would form wasn't calculated. Every cell was relaxed as a bicrystal with guests at one of its two boundaries, whose grains could part and slide, and then between perfect crystals as the clean one was. The guests are an ordered array, and not a random one. The dilute guest had no moment over 0.1 μB, so no cell has spin.", "tests": "On 15 ordered grain boundaries in 11 conductors, 25 Å of each crystal in the slab changed the resistance by at most 0.5%. Relaxing a region about 10 Å thicker around each of those boundaries changed its resistance by at most 2%. As a second code, SIESTA with TBtrans repeated 200 of our smaller ordered boundaries in PBEsol, on the same structures and by the same formula. Of those, 95 had a guest, and 183 were drawn at random. It gave no result on 2 more. Our DFT code's whole resistance differed from SIESTA's by a median 1.3%, and by at most 20%. In seven null tests, in which the guest was the host's own atom in a shaken supercell, the resistance came within 1.5% of the clean boundary's, and our margin for a real change is twice that. Without the refined run, what the guests add in the main method moved by a median 0.2% of the clean boundary's resistance, and by at most 3%, in 51 cells of 19 cases. A null test at copper's coherent twin was then 3.6% off, so without that run the margin is 7% at a boundary that reflects under a tenth.", "lab_check": "We found no usable measurement of what a known amount of an impurity adds to a boundary's resistance. On elemental metals' clean boundaries this method missed its lab check, as in earlier studies, since real polycrystals resisted up to several times as much.", "the_dilute_site": {"about": "In r²SCAN, PBEsol and RPBE, on r²SCAN's structures, scaled to each method's lattice, at a fixed length and at 0 K. A negative energy favours the boundary over the guest's lowest site in the bulk. In 20 tests, twice the area moved such an energy by about 0.04 eV on average (3 to 6% of the mean size), and by 0.2 eV at most. The lab check above isn't of these energies.", "sort": "in place of Ru", "distance_from_the_boundary's_plane_A": 0.71, "segregation_energy_eV": {"r²SCAN": -0.75, "PBEsol": -0.84, "RPBE": -0.72}}, "by_coverage": [{"guests_per_nm2": 1.64, "guests'_spacing_along_their_rows_and_between_those_A": [8.3, 7.3], "doubts": ["Some of these results are doubtful; see the notes after them."], "results": {"r²SCAN": {"specific_resistance_fOhm_m2": 0.702, "conductance_per_fOhm_m2": 0.7225, "perfect_crystal's_ballistic_conductance_per_fOhm_m2": 1.47, "percent_of_channels_reflected": 50.7, "program's_estimate_of_the_k_sum's_error_in_the_conductance_percent": 0.7}, "PBEsol": {"specific_resistance_fOhm_m2": 0.702, "conductance_per_fOhm_m2": 0.7207, "perfect_crystal's_ballistic_conductance_per_fOhm_m2": 1.46, "percent_of_channels_reflected": 50.6, "program's_estimate_of_the_k_sum's_error_in_the_conductance_percent": 0.7}, "LAK": {"specific_resistance_fOhm_m2": 0.712, "conductance_per_fOhm_m2": 0.7181, "perfect_crystal's_ballistic_conductance_per_fOhm_m2": 1.47, "percent_of_channels_reflected": 51.1, "program's_estimate_of_the_k_sum's_error_in_the_conductance_percent": 0.8}}, "clean_boundary's_specific_resistance_fOhm_m2": {"r²SCAN": 0.576, "PBEsol": 0.579, "LAK": 0.579}, "added_resistance_fOhm_m2": {"r²SCAN": 0.127, "PBEsol": 0.123, "LAK": 0.133}, "added_as_percent_of_the_clean": {"r²SCAN": 22, "PBEsol": 21, "LAK": 23}, "agreement": "All 3 methods with a value have it raise the resistance, by 21% to 23%.", "in_r²SCAN": {"guest's_neighbours_within_1.25_times_its_shortest_bonds_A": {"Ru": [2.66, 2.68, 2.72, 2.83, 2.83, 2.9, 2.9, 2.93, 2.93, 3.0, 3.0, 3.23, 3.32]}, "widening_over_the_clean_boundary_A": 0.03, "grains'_slide_from_the_start_A": 0.02, "largest_change_in_a_distance_under_3.5_A_from_the_start_A": 0.02, "guest's_Bader_charge_e": 1.71}, "notes_on_the_results": {"doubts": ["In r²SCAN and PBEsol and LAK this cell or the clean one lacks the second, refined self-consistent run, so their difference is less sure."]}}, {"guests_per_nm2": 3.28, "guests'_spacing_along_their_rows_and_between_those_A": [4.3, 7.2], "doubts": ["Some of these results are doubtful; see the notes after them."], "results": {"r²SCAN": {"specific_resistance_fOhm_m2": 0.772, "conductance_per_fOhm_m2": 0.6871, "perfect_crystal's_ballistic_conductance_per_fOhm_m2": 1.46, "percent_of_channels_reflected": 53.1, "program's_estimate_of_the_k_sum's_error_in_the_conductance_percent": 0.8}, "PBEsol": {"specific_resistance_fOhm_m2": 0.766, "conductance_per_fOhm_m2": 0.6887, "perfect_crystal's_ballistic_conductance_per_fOhm_m2": 1.46, "percent_of_channels_reflected": 52.7, "program's_estimate_of_the_k_sum's_error_in_the_conductance_percent": 0.8}, "LAK": {"specific_resistance_fOhm_m2": 0.789, "conductance_per_fOhm_m2": 0.6793, "perfect_crystal's_ballistic_conductance_per_fOhm_m2": 1.46, "percent_of_channels_reflected": 53.6, "program's_estimate_of_the_k_sum's_error_in_the_conductance_percent": 0.8}}, "clean_boundary's_specific_resistance_fOhm_m2": {"r²SCAN": 0.576, "PBEsol": 0.579, "LAK": 0.579}, "added_resistance_fOhm_m2": {"r²SCAN": 0.197, "PBEsol": 0.186, "LAK": 0.211}, "added_as_percent_of_the_clean": {"r²SCAN": 34, "PBEsol": 32, "LAK": 36}, "agreement": "All 3 methods with a value have it raise the resistance, by 32% to 36%.", "in_r²SCAN": {"guest's_neighbours_within_1.25_times_its_shortest_bonds_A": {"Ru": [2.67, 2.69, 2.69, 2.85, 2.85, 2.85, 2.85, 2.94, 2.94, 2.94, 2.94]}, "widening_over_the_clean_boundary_A": 0.06, "grains'_slide_from_the_start_A": 0.12, "largest_change_in_a_distance_under_3.5_A_from_the_start_A": 0.14, "guest's_Bader_charge_e": 1.73}, "notes_on_the_results": {"doubts": ["In r²SCAN and PBEsol and LAK this cell or the clean one lacks the second, refined self-consistent run, so their difference is less sure."]}}], "the_boundary": {"about": "In r²SCAN, for the clean boundary in the periodic bicrystal. A bond joins atoms within 3.24 Å. An atom is disturbed if its neighbours lie, as a root mean square, over a tenth of the shortest bond from their places in either grain.", "lattice_constants_A": [2.704, 2.704, 4.262], "energy_J_m2": 1.841, "excess_volume_A3_per_A2": 0.29, "repeat's_area_A2": 30.5, "the_boundary's_plane_is": "no mirror or glide plane", "disturbed_atoms_per_nm2": 32.8, "net_bonds_missing_per_nm2": 9.8, "shortest_distances_A": {"bicrystal": {"Ru–Ru": 2.38}, "bulk": {"Ru–Ru": 2.64}}}, "structure_at_3.28_guests_per_nm2": {"guest's_place_among_the_atoms_between_counted_from_0": 20, "repeat_in_the_plane_A": [[4.2623, 0.0, 0.0], [0.0, 7.1544, 0.0]], "lower_crystal": {"fills_the_heights_below_A": 3.179, "vectors_A": [[4.2623, 0.0, 0.0], [0.0, 7.1544, 0.0], [0.0, -2.5551, 0.8851]], "atoms_A": [["Ru", 1.066, 1.722, 5.687], ["Ru", 3.197, 3.255, 5.982]]}, "atoms_between_A": [["Ru", 3.197, 3.764, 3.331], ["Ru", 1.066, 6.828, 3.91], ["Ru", 3.197, 1.208, 4.212], ["Ru", 1.066, 4.272, 4.806], ["Ru", 3.197, 5.813, 5.085], ["Ru", 1.066, 1.712, 5.697], ["Ru", 3.197, 3.242, 5.985], ["Ru", 1.066, 6.33, 6.548], ["Ru", 3.197, 0.704, 6.907], ["Ru", 1.066, 3.757, 7.456], ["Ru", 3.197, 5.301, 7.7], ["Ru", 1.066, 1.224, 8.387], ["Ru", 3.197, 2.75, 8.696], ["Ru", 1.066, 5.808, 9.12], ["Ru", 3.197, 0.174, 9.521], ["Ru", 1.066, 3.25, 10.167], ["Ru", 3.197, 4.795, 10.309], ["Ru", 1.065, 0.662, 11.118], ["Ru", 3.197, 2.214, 11.405], ["Ru", 1.066, 5.482, 11.659], ["Al", 3.196, 7.107, 12.87], ["Ru", 3.197, 4.433, 12.872], ["Ru", 1.066, 2.765, 12.871], ["Ru", 1.066, 5.483, 14.083], ["Ru", 3.197, 2.212, 14.334], ["Ru", 1.065, 0.662, 14.62], ["Ru", 3.197, 4.792, 15.431], ["Ru", 1.066, 3.246, 15.579], ["Ru", 3.197, 0.172, 16.221], ["Ru", 1.066, 5.806, 16.622], ["Ru", 3.197, 2.749, 17.051], ["Ru", 1.066, 1.223, 17.357], ["Ru", 3.197, 5.3, 18.041], ["Ru", 1.066, 3.758, 18.282], ["Ru", 3.197, 0.698, 18.837], ["Ru", 1.066, 6.324, 19.195], ["Ru", 3.197, 3.239, 19.753], ["Ru", 1.066, 1.707, 20.043], ["Ru", 3.197, 5.809, 20.66], ["Ru", 1.066, 4.267, 20.935], ["Ru", 3.197, 1.206, 21.533]], "upper_crystal": {"fills_the_heights_above_A": 21.677, "vectors_A": [[-4.2623, 0.0, 0.0], [0.0, -7.1544, 0.0], [0.0, 2.5551, 0.8851]], "atoms_A": [["Ru", 3.197, 5.297, 17.989], ["Ru", 1.066, 3.764, 18.284]]}}, "run_times": ["r²SCAN relaxation between two leads, in our DFT code (73 atoms): 12 s on one H200.", "r²SCAN relaxation of a bicrystal and its third vector, in our DFT code (108 atoms): 95 s on 32 vCPUs (AMD EPYC).", "r²SCAN relaxation of a bicrystal and its third vector, in our DFT code (108 atoms): 14 s on one H200.", "r²SCAN relaxation between two leads, in our DFT code, 2 runs (73 to 146 atoms): 85 to 219 s each on 32 vCPUs (AMD EPYC).", "r²SCAN transmission in our DFT code, 3 runs (109 to 218 atoms): 1,164 to 5,966 s each on 32 vCPUs (AMD EPYC, Intel Xeon).", "PBEsol transmission in our DFT code, 3 runs (109 to 218 atoms): 3,491 to 9,344 s each on 32 vCPUs (Intel Xeon).", "LAK transmission in our DFT code, in which at least one calculation stopped for want of memory (218 atoms): 1,298 s on 32 vCPUs (AMD EPYC 9755).", "LAK transmission in our DFT code (218 atoms): 323 s on one H100.", "LAK transmission in our DFT code, 2 runs (109 atoms): 3,828 to 5,237 s each on 32 vCPUs (Intel Xeon).", "r²SCAN relaxation of a bicrystal and its third vector, in our DFT code, 2 runs (54 atoms): 72 to 126 s each on 16 vCPUs (AMD EPYC)."]}